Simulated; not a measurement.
{"formula": "CaPdF6", "space_group": "P-31c", "property": "relaxed structure and formation energy", "method": {"name": "r²SCAN", "program": "dft", "known_error": "On oxides and halides in our tests, it missed measured formation enthalpies by 0.07 eV per atom and volumes by 1% on average. Its competing phases and elements may have used one too. Put on one zero, their energies agreed within 0.13 meV per atom in nine of ten, but about one magnetic run in fifty ended in another state."}, "notes": ["A learned potential took the relaxation's first steps, and DFT finished it. No distortion of lower symmetry was looked for, except any that an order of spins or orbitals brings, so the crystal may be unstable against one.", "The hull is built from a list of measured and predicted phases of these elements, in the same method. Most of those were relaxed by a learned potential and then loosely by DFT, which in a few left the potential's cell as it was.", "In our tests the cohesive energies of 22 transition metals missed by 0.4 eV per atom on average, and a compound carries its elements' errors in proportion.", "The formation energy is relative to fcc Ca, fcc Pd (ferromagnetic in r²SCAN, unlike the real metal; the moments lower that metal by about 10 meV per Pd atom) and F₂ molecules.", "In our tests on compounds of Rh, Ir, Pd, Pt or Au with oxygen or a halogen, the gap in r²SCAN was typically 30 to 50% narrower than HSE06's, which may itself be too wide."], "structure": {"cell": {"a": 5.138, "c": 9.857}, "sites": [["Ca", "2c", "1/3", "2/3", 0.25], ["Pd", "2b", 0, 0, 0], ["F", "12i", 0.0085, 0.3055, 0.6139]], "relaxed_in": "r²SCAN", "before_relaxation": {"source": "a calculated one from the Alexandria database", "space_group": "P-31c", "cell": {"a": 5.264, "c": 9.941}, "sites": [["Ca", "2c", "1/3", "2/3", 0.25], ["Pd", "2b", 0, 0, 0], ["F", "12i", 0.0038, 0.3019, 0.6148]]}}, "values": {"formation_energy_eV_per_atom": -2.526, "energy_above_hull_meV_per_atom": 0, "cohesive_energy_eV_per_atom": 3.96, "band_gap_eV": 2.59, "gap_is_direct": true, "least_direct_gap_eV": 2.59, "density_g_per_cm3": 3.84, "volume_Å3_per_atom": 14.09, "magnetic_order": "none", "dimensions_of_bonding": 3, "is_polar": false, "nearest_neighbours_Å": {"Pd–F": 1.91, "Ca–F": 2.27}, "neighbours": {"Ca": "6 F at 2.27 Å [CaF₆ octahedron, angles 87 to 96°]", "Pd": "6 F at 1.91 Å [PdF₆ octahedron]", "F": "1 Pd at 1.91 Å and 1 Ca at 2.27 Å"}, "shortest_distances_of_other_pairs_Å": {"Ca–Pd": 3.86}, "lowest_mixture_of_other_formulas": [{"formula": "PdF4", "space_group": "I4_1md", "share_of_atoms": 0.625, "formation_energy_eV_per_atom": -1.362, "structure_is_from": "the Materials Project"}, {"formula": "CaF2", "space_group": "Fm-3m", "share_of_atoms": 0.375, "formation_energy_eV_per_atom": -4.245, "structure_is_from": "the Materials Project"}], "energy_above_that_mixture_meV_per_atom": -82}, "measured": ["Measured on CaPdF6 (LiSbF6 type, R-3): density 3.8 g/cm³ (direct density measurement).", "Measured on CaPdF6 (LiSbF6 type, R-3): density 3.81 g/cm³ (X-ray).", "Measured on CaPdF6 (R-3): volume 14.18 Å³/atom (diffraction)."], "notes_on_the_results": {"notes": ["Through its 6 F, Ca shares corners with 6 Pd. Through its 6 F, Pd shares corners with 6 Ca.", "Another structure of this formula, a measured one (COD 1537399) in space group R-3, lies 2 meV per atom below the crystal, which counts as a tie, and has nearly the same volume.", "No moments survive from a start with parallel spins.", "The band gap is direct, at M."]}, "run_times": {"relaxation_and_ground_state": ["The learned potential PET-MAD, first guess at the structure, which DFT may not use (16 atoms): 17 s on 4 vCPUs (AMD EPYC).", "r²SCAN single point, 2 runs (16 atoms): 11 s (48 k-points, spin-polarised) and 18 s (256 k-points) on 4 vCPUs (AMD EPYC).", "r²SCAN relaxation (16 atoms, 48 k-points, 6 steps): 11 s on 4 vCPUs (AMD EPYC).", "r²SCAN single point with band energies, 2 runs (16 atoms, 48 k-points): 7 s (bands at 6 k-points) and 16 s (bands at 51 k-points) on 4 vCPUs (AMD EPYC).", "Together these used 5.3 vCPU-minutes."]}}